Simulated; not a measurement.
{"title": "Diffusion of Ir through ordered TiTaN₂, by N vacancies", "series": ["Guests in ordered TiTaN₂, on the N site", "Ir in conducting nitrides, on a non-metal's site"], "method": "Plane-wave PAW DFT in our DFT code, in a neutral periodic cell of the ideal crystal, of fixed size, at 0 K, with no zero-point energy or spin–orbit coupling. The learned potential PET-OMat-S 1.0 proposed starting structures, and gives none of the values. r²SCAN relaxed them with quicker settings: a 2×2×2 k-mesh, a smearing of 0.2 eV, coarser grids, larger cores for a host's late metals, and plane waves that fade out around 390 eV. r²SCAN's energies are single points at those structures, on a 6×6×6 mesh (interpolated from a coarser one) with that cutoff at 570 eV and a search for lower electronic and magnetic states, and are extrapolated from a smearing of 0.1 eV to none. PBEsol, RPBE and optB86b-vdW gave single points on the coarse mesh, with spin only where r²SCAN has moments and with those structures stretched to each one's own lattice, and take r²SCAN's correction for the mesh. As a second code, VASP repeated r²SCAN's single points on the coarse mesh, at 600 eV and with its own PAW datasets, and takes the same correction. It's left out where its run seems to have lost the guest's moment, or didn't converge. Tantalum has 13 valence electrons.", "search": "The potential found 22 forms and tried 83 paths between them. r²SCAN then made 19 relaxations, screened the saddles that could matter by single points, and made 14 climbing-image elastic bands, from bent starts. No saddle's vibrations were calculated. The search allows one vacancy, within 5.5 Å of the guest, and at most one host atom on a wrong site, so it leaves out clusters of vacancies. This is diffusion through the perfect lattice, while in a real film grain boundaries are often much faster.", "definitions": "The migration barrier is the highest saddle of the lowest path found on which the guest can travel without end, over the defect's lowest form. The pair has to travel as a whole, so the vacancy must also get round the guest, or leave it and come back. A binding energy is positive where the two attract. The activation energies are the highest saddle over the lone guest on its site, with and without the cost of making the vacancy, and hold at low temperature while few guests are paired. But where a vacancy costs less than the binding energy, most guests on these sites are paired in equilibrium, so the one with equilibrium vacancies counts from the pair, and equals the migration barrier. Clusters aren't allowed for. A guest that prefers another sort of site has to pay that difference too. A removed host atom joins its own pure element (hexagonal close-packed Ti; body-centred cubic Ta; N₂ gas), so energies for different sites aren't for one equilibrium. A relaxation volume is by how much the defect would swell the crystal at a fixed shape (which the bulk modulus also assumes), and directions are on the conventional cell's three axes.", "known_errors": "Against measurements, the main method's activation energies with equilibrium vacancies, taken at a pure element's chemical potential or midway between the two and not at these records' narrower limits, were 51% off on average (2.25 eV, and at worst 101% too high, for Mo in MoSi₂) for 10 cases in TiC, ZrC, NbC, NiAl, MoSi₂, TiSi₂, CoSi₂ and TiN, and 9 were too high. That misses our mark for the values. The other functionals erred alike. The cell's size and the search's limits explain a part. The rest, which wasn't tested, is probably that real samples are off stoichiometry, and diffuse by clusters of defects or along boundaries. So diffusion in a real film may be many decades faster. The barrier wasn't checked apart from the other terms. In tests, a final mesh 1.6 times as dense moved 9 barriers by 0.01 eV on average (0.4% of their size, and 0.03 eV at most), and 21 vacancies' formation energies by 0.03 eV on average (1.4% of their size, and 0.13 eV at most). Cells of twice the size moved 14 barriers by 0.09 eV on average (3.0% of their size, and 0.39 eV at most), and 12 vacancies' formation energies by 0.07 eV on average (2.3% of their size, and 0.29 eV at most). VASP in our DFT code's place moved 7 barriers by 0.01 eV on average (0.3% of their size, and 0.02 eV at most), and 4 vacancies' formation energies by 0.01 eV on average (0.3% of their size, and 0.02 eV at most). The search can miss a lower path or form. Of 53 routes that a test searched again, twice as hard and with other potentials, 4 ended with a saddle or a resting form over 0.1 eV lower, and 2 with one that much higher, by up to 23% of the barrier. Binding energies are less sure in proportion. The denser mesh moved 7 of them by 0.03 eV on average (9% of their size, and 0.06 eV at most), and the larger cells moved 10 by 0.04 eV (10%, and 0.14 eV at most).", "host": {"name": "ordered TiTaN₂", "structure": "rock salt with its two metals in the γ-LiFeO₂ order, as a model of the random alloy", "space_group": "I4_1/amd (141)", "r²SCAN lattice constants, Å": [4.319, 4.319, 8.647], "r²SCAN bulk modulus, GPa": 322, "supercell": "128 sites, at least 12.22 Å from their images", "formation energy, eV per atom": {"r²SCAN": -1.5, "PBEsol": -1.53, "RPBE": -1.12, "optB86b-vdW": -1.53, "r²SCAN in VASP": -1.51}, "r²SCAN mean Bader charges, e": {"Ti": 1.74, "Ta": 2.06, "N": -1.9}}, "values": {"migration barrier, eV": {"r²SCAN": 2.45, "PBEsol": 2.57, "RPBE": 2.3, "optB86b-vdW": 2.53, "r²SCAN in VASP": 2.46}, "vacancy's formation energy, eV": {"against pure N": {"r²SCAN": 1.84, "PBEsol": 2.62, "RPBE": 1.51, "optB86b-vdW": 2.46, "r²SCAN in VASP": 1.87}}, "activation energy with equilibrium vacancies, eV": {"against pure N": {"r²SCAN": 3.8, "PBEsol": 4.54, "RPBE": 3.24, "optB86b-vdW": 4.4, "r²SCAN in VASP": 3.83}}, "binding energy of the lowest pair, eV": {"r²SCAN": 0.49, "PBEsol": 0.66, "RPBE": 0.57, "optB86b-vdW": 0.59, "r²SCAN in VASP": 0.49}, "activation energy at a fixed concentration of vacancies, eV": {"r²SCAN": 1.96, "PBEsol": 1.91, "RPBE": 1.73, "optB86b-vdW": 1.95, "r²SCAN in VASP": 1.97}, "r²SCAN binding energy of a pair 5.31 Å apart, partly with the quicker settings, eV": -0.03, "the path's highest hop that moves the guest": {"in which": "the guest moves 2.37 Å", "its top over the lowest pair, eV": {"r²SCAN": 1.86, "PBEsol": 1.94, "RPBE": 1.77, "optB86b-vdW": 1.94, "r²SCAN in VASP": 1.88}}, "directions": "That barrier is for travel in all three dimensions.", "agreement": "r²SCAN, PBEsol, RPBE and optB86b-vdW put the migration barrier from 2.30 to 2.57 eV, a spread of 11% of r²SCAN's value."}, "rates": {"about": "Each is log₁₀ of a rate in s⁻¹, as ν exp(−E/kT) with that functional's energy. ν is 16 THz, the frequency in a sine-shaped well of the limiting hop's r²SCAN height, length and mass. That leaves out the entropy and the number of equivalent hops, which can add two or more decades, and an error of 0.1 eV is 0.75 decades at 400 °C.", "one pair's passages over the highest saddle": {"100 °C": {"r²SCAN": -19.9, "PBEsol": -21.5, "RPBE": -17.9, "optB86b-vdW": -21.0}, "400 °C": {"r²SCAN": -5.2, "PBEsol": -6.1, "RPBE": -4.0, "optB86b-vdW": -5.8}, "800 °C": {"r²SCAN": 1.7, "PBEsol": 1.1, "RPBE": 2.4, "optB86b-vdW": 1.3}}}, "the lowest form, in r²SCAN": {"form": "The guest is on a site of N, 0.49 Å from its centre. Empty site: N (2.5 Å from the guest).", "guest's nearest atoms' distances, Å": {"Ti": [2.26, 2.27, 2.64], "Ta": [2.45, 2.45, 2.67], "N": [2.91, 2.91, 2.93, 2.93]}, "guest's Bader charge, e": -1.79, "guest's Bader volume, Å³": 19.7, "guest's moment, μB": 0.0, "relaxation volume, Å³": 14.1, "atoms around the guest (x y z from it, Å)": "Ti 0.00 0.55 2.19; Ti 0.00 -2.19 -0.59; Ta -2.36 0.42 -0.48; Ta 2.36 0.43 -0.48; Ti 0.00 2.61 -0.41; Ta 0.00 0.42 -2.63; N 2.22 0.40 1.84; N -2.22 0.40 1.84; N 2.22 -1.85 -0.44; N -2.22 -1.85 -0.44; Ta -1.84 -1.74 1.71; Ta 1.84 -1.74 1.71; N 0.00 2.58 1.82; N 0.00 -1.85 -2.59; N -2.17 2.53 -0.36; N 2.16 2.53 -0.37; N 2.14 0.32 -2.60; N -2.14 0.33 -2.60"}, "the highest saddle, in r²SCAN": {"on a hop in which": "an atom of N moves 1.66 Å", "guest's nearest atoms' distances, Å": {"N": [2.06], "Ti": [2.32, 2.35], "Ta": [2.41, 2.59, 2.66]}, "guest's Bader charge, e": -1.5, "guest's Bader volume, Å³": 19.4, "guest's moment, μB": 0.0, "relaxation volume, Å³": 18.2, "atoms around the guest (x y z from it, Å)": "N 0.19 -1.84 0.89; Ti -0.65 -2.06 -0.85; Ti -0.27 0.90 2.15; Ta 2.20 0.87 -0.46; Ta -2.45 0.75 -0.34; Ta -0.22 0.76 -2.54; N 2.02 0.78 1.87; Ti -0.26 2.87 -0.35; Ta 1.89 -1.35 1.83; N -2.54 -1.55 -0.41; Ta -2.06 -1.40 1.76; N -0.28 -1.53 -2.70; N -2.43 0.71 1.87; N 1.94 0.70 -2.58; Ti 1.92 -1.47 -2.39; N -0.19 2.91 1.81"}, "path": {"about": "Energies here are r²SCAN's with the quicker settings, over form A, which is the lowest with the final ones. These hops can be repeated without end, and each round advances the guest by 2.16 Å along [0 0 1] on average.", "forms": {"A": {"energy, eV": 0.0, "form": "The guest is on a site of N, 0.49 Å from its centre. Empty site: N (2.5 Å from the guest)."}, "B": {"energy, eV": 2.13, "form": "The guest lies off the sites, 0.88 Å from the nearest. Empty or shared sites: N (0.9 Å from the guest), Ti (1.5 Å from the guest), N (2.3 Å from the guest), N (2.4 Å from the guest). An atom of N (2.1 Å from the guest) lies off the sites, 1.94 Å from an atom of Ta. An atom of Ti (2.3 Å from the guest) lies off the sites, 1.96 Å from an atom of N."}, "C": {"energy, eV": 0.48, "form": "The guest is on a site of N, 0.39 Å from its centre. Empty site: N (2.7 Å from the guest)."}}, "hops": [{"from": "A", "to": "B", "in which": "an atom of N moves 1.73 Å", "top, eV": 2.47}, {"from": "B", "to": "C", "in which": "an atom of N moves 1.66 Å", "top, eV": 2.48}, {"from": "C", "to": "C", "in which": "the guest moves 2.37 Å", "top, eV": 1.83}, {"from": "C", "to": "B", "in which": "an atom of N moves 1.66 Å", "top, eV": 2.48}, {"from": "B", "to": "A", "in which": "an atom of N moves 1.73 Å", "top, eV": 2.47}, {"from": "A", "to": "A", "in which": "the guest moves 2.03 Å", "top, eV": 1.26}]}, "run_times": ["r²SCAN relaxation of the perfect supercell, in our DFT code (128 atoms): 82 s on 16 vCPUs (AMD EPYC).", "r²SCAN single points at the full cutoff, on the fine mesh with a search for lower electronic states, and on the coarse mesh, in our DFT code, 10 runs (127 to 128 atoms): 49 to 74 s each on one H100.", "single points in PBEsol, RPBE, optB86b-vdW, in our DFT code, 4 runs (127 to 128 atoms): 12 to 51 s each on one H100.", "relaxations of a reference crystal or molecule in each functional, in our DFT code, 10 runs (1 to 8 atoms): 7 to 152 s each on 8 vCPUs (AMD EPYC).", "a search for forms and paths with the learned potential PET-OMat-S 1.0, which only proposes structures (127 atoms): 719 s on 8 vCPUs (Intel Xeon).", "a stretch of the search for the lowest path, which is many r²SCAN relaxations and elastic bands, in our DFT code (127 atoms): 388 s on one H100.", "a search for single sites' forms with the learned potential PET-OMat-S 1.0, which only proposes structures, 2 runs (127 to 128 atoms): 110 to 426 s each on 4 vCPUs (AMD EPYC).", "r²SCAN relaxations of one site, in our DFT code, 2 runs (127 to 128 atoms): 265 to 272 s each on 8 vCPUs (AMD EPYC, AMD EPYC 9755)."]}